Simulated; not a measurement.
{"formula": "BaBe2N2", "space_group": "I4/mcm", "property": "electric field gradients and quadrupole couplings", "method": {"name": "r²SCAN", "program": "dft", "known_error": "In our tests on 74 crystals, 83 quadrupole couplings of various elements lay typically 10% from the measured ones, and within 25% four times in five, though small ones can be far off."}, "notes": ["The gradients are for atoms at rest. Vzz is the tensor's principal value of largest size. A coupling is the size of eQVzz/h, for the isotope's tabulated quadrupole moment Q (Stone, IAEA, INDC(NDS)-0833, 2021).", "The remaining notes are on the crystal's structure and ground state.", "The gap in r²SCAN is typically 20 to 30% too narrow, by our tests."], "values": {"sites": {"Ba": {"Vzz_1e21_V_per_m2": -17.7, "asymmetry": 0.0, "isotope": "137Ba", "quadrupole_coupling_size_MHz": 101, "highest_NQR_line_MHz": 50.6}, "Be": {"Vzz_1e21_V_per_m2": 1.26, "asymmetry": 0.11, "isotope": "9Be", "quadrupole_coupling_size_MHz": 1.61, "highest_NQR_line_MHz": 0.805}, "N": {"Vzz_1e21_V_per_m2": 3.39, "asymmetry": 0.45, "Vzz_axis": "along c", "isotope": "14N", "quadrupole_coupling_size_MHz": 1.68, "highest_NQR_line_MHz": 1.45}}}, "structure": {"cell": {"a": 5.645, "c": 8.434}, "sites": [["Ba", "4a", 0, 0, 0.25], ["Be", "8h", 0.1283, 0.6283, 0], ["N", "8h", 0.3337, 0.8337, 0]], "relaxed_in": "r²SCAN", "starting_structure": "a calculated one from the Materials Project"}, "ground_state": {"method": "r²SCAN", "program": "dft", "energy_above_hull_meV_per_atom": 0, "magnetic_order": "none"}, "notes_on_the_results": {"notes": ["By Löwdin's projections, N's p orbital along the axis of Vzz holds 1.37 electrons, and the two across it 1.46 each on average. These counts move charge from anions to cations, so they compare only between sites with like neighbours, and to about 0.03 electron. In our tests an imbalance of under 0.2 electron followed the gradient poorly."]}, "run_times": {"this_property": ["r²SCAN single point with electric field gradients (10 atoms, 7×7×7 k-mesh): 6 s on 4 vCPUs (AMD EPYC).", "r²SCAN single point (10 atoms, 7×7×7 k-mesh): 7 s on 4 vCPUs (AMD EPYC).", "Together these used 52 vCPU-seconds."]}}